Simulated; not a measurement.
{"formula": "CrPt4CuGa2", "space_group": "P4/mmm", "property": "plasma frequency and Fermi velocity", "method": {"name": "r²SCAN", "program": "The DFT code and BoltzTraP2 26.3.1", "known_error": "In our tests on 28 metals, its plasma frequencies missed the measured ones by 13% in the median and were mostly too high, most of all in the magnets Fe and FeSn, at 1.7 and 2.6 times the measured."}, "notes": ["BoltzTraP2 interpolated the bands from 1030 irreducible k-points. The sums over the Fermi surface are at 300 K, without spin–orbit coupling, averaged over magnetic domains. The plasma frequency is Drude's, unscreened. All electrons are taken to have one mean free path λ, which isn't calculated. Correlations that make electrons heavier are left out.", "These are the figures of the magnetic order that is given, and can change much with that order.", "The remaining notes are on the crystal's structure and ground state.", "r²SCAN puts the magnetic metals Cr, Fe and Co too low in energy beside many of their compounds, so one that has been made can seem unstable, most of all where that element is among its competing phases.", "r²SCAN can give a metal moments that are too large, or that the real one lacks, and can choose the wrong order."], "caution": "The crystal's structure or ground state is in some doubt; see the notes after the results.", "structure": {"cell": {"a": 3.99, "c": 7.19}, "sites": [["Cr", "1a", 0, 0, 0], ["Pt", "4i", 0, 0.5, 0.2534], ["Cu", "1d", 0.5, 0.5, 0.5], ["Ga", "1b", 0, 0, 0.5], ["Ga", "1c", 0.5, 0.5, 0]], "relaxed_in": "r²SCAN", "starting_structure": "a calculated one from the Open Quantum Materials Database"}, "values": {"plasma_frequency_eV": 3.96, "rms_fermi_velocity_1e5_m_per_s": 4.43, "resistivity_times_mean_free_path_1e-16_ohm_m2": 16.2, "lowest_plasma_frequency_eV": 3.66, "highest_plasma_frequency_eV": 4.51, "resistivity_times_mean_free_path_along_best_axis_1e-16_ohm_m2": 13.4, "resistivity_times_mean_free_path_along_worst_axis_1e-16_ohm_m2": 18.0}, "ground_state": {"method": "r²SCAN", "program": "dft", "energy_above_hull_meV_per_atom": 33, "magnetic_order": "antiferromagnetic"}, "notes_on_the_results": {"notes": ["The plasma frequency is 3.66 eV in the ab plane and 4.51 along c, with a root mean square of 3.96. On their own k-mesh, these sums have 0.44 states per eV and atom at the Fermi level.", "The resistivity times λ is 18.0 × 10⁻¹⁶ Ω m² in the ab plane and 13.4 along c, with a harmonic mean of 16.2.", "The remaining notes are on the crystal's structure and ground state.", "In its magnetic order, a distortion strains the crystal by up to 0.2%, which is averaged out in the structure that is given."]}, "run_times": {"this_property": ["r²SCAN single point with band energies, 9 runs (16 atoms, 400 k-points, spin-polarised): from 37 s (bands at 70 k-points) to 92 s (bands at 320 k-points) on 16 vCPUs (AMD EPYC), summing to 9.9 min.", "BoltzTraP2, band interpolation and Boltzmann transport, 4 runs (16 atoms, 12 bands): from 6 s (70 irreducible k-points) to 14 s (1,030 irreducible k-points) on 4 vCPUs (AMD EPYC), summing to 36 s.", "Together these used 2.7 vCPU-hours."]}}